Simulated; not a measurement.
{"formula": "ScSbTe3", "space_group": "Pnma", "property": "point defect", "of": {"defect": "Te vacancy", "site": ["Te", "4c", 0.2885, 0.25, 0.2102]}, "method": {"name": "DD-RSH-CAM supercell at one k-point, with the atoms held where r²SCAN+rVV10 left them after a search in PBEsol, and corrected for its size", "program": "VASP 6.6.1, with our DFT code for the band gap and the permittivities, and pydefect 0.10.1 for the correction", "known_error": "Seven anion vacancies' levels were 0.2 eV from measured ones on average."}, "notes": ["Charges from +2 to −2 were calculated, in a supercell of 60 atoms whose images lie 10.5 Å apart. There, at one mean-value k-point, away from Γ, VASP relaxed 15 defect structures with PBEsol, and then, with r²SCAN+rVV10, the best at each charge that the defect held. A relaxation stops, often at its first step in the second functional, once it is predicted to gain under 4 meV more in the first or 8 meV in the second, and that gain is counted. One that runs out of steps may have up to 50 meV left. The size correction (after Kumagai and Oba) uses a static permittivity of 19 to 35 by axis. Of three sites it is on the one that is lowest at a charge of +2, by 0.04 and 0.13 eV in PBEsol. Its other charges were started only there, and on another site its levels may differ.", "The remaining notes are on the crystal's structure and ground state.", "Without spin–orbit coupling, a narrow gap in r²SCAN+rVV10 of a compound of Sb, Te, Hg or Tl can be too wide as well as too narrow.", "With spin–orbit coupling a gap in r²SCAN+rVV10 is usually too narrow, so it needn't be nearer the real one than the gap without."], "caution": "Some of these results are doubtful; see the notes after them.", "values": {"host_band_gap_eV": 1.17, "stable_charges": [2, 0, -1, -2], "further_charges_may_be_stable": true, "transition_levels": [{"charges": "+2/0", "above_valence_band_eV": 0.32, "below_conduction_band_eV": 0.85}, {"charges": "0/-1", "above_valence_band_eV": 0.56, "below_conduction_band_eV": 0.6}, {"charges": "-1/-2", "above_valence_band_eV": 0.82, "below_conduction_band_eV": 0.34}]}, "structure": {"cell": {"a": 10.54, "b": 4.187, "c": 14.708}, "sites": [["Sc", "4c", 0.1518, 0.25, 0.0357], ["Sb", "4c", 0.047, 0.25, 0.6447], ["Te", "4c", 0.1666, 0.25, 0.4688], ["Te", "4c", 0.2885, 0.25, 0.2102], ["Te", "4c", 0.4944, 0.25, 0.6212]], "relaxed_in": "r²SCAN+rVV10", "starting_structure": "a calculated one from the Alexandria database"}, "ground_state": {"method": "r²SCAN+rVV10", "program": "our DFT code", "energy_above_hull_meV_per_atom": 21, "magnetic_order": "none"}, "notes_on_the_results": {"notes": ["VASP then ran DD-RSH-CAM on five of the defect's structures and on the perfect cell, with the atoms held. Those are the states that were stable in r²SCAN or might become so, and the hybrid hasn't tested any other charge. The valence-band top is the perfect cell's highest level, moved by r²SCAN's step from its k-point to the true top, and the gap of 1.2 eV is DD-RSH-CAM's by our DFT code. These values leave out spin–orbit coupling, which narrows the ground state's gap by 0.16 eV. DD-RSH-CAM's share of exact exchange falls from 100% at short range to 8% at long range, which is the inverse of the crystal's electronic permittivity, and is half way between at 0.4 Å.", "As the Fermi level rises through the gap, the defect's charge seems to go from +2 to 0, then −1, then −2. (+2/0) lies 0.32 eV above the valence-band top and 0.85 eV below the conduction-band bottom. It takes more than one electron at once, but there the charge +1 lies 0.02 eV higher, so near that a negative U isn't shown. (0/−1) lies 0.56 eV above the valence-band top and 0.60 eV below the conduction-band bottom. (−1/−2) lies 0.82 eV above the valence-band top and 0.34 eV below the conduction-band bottom.", "Counting from the valence-band top, the study from r²SCAN+rVV10's energies, in HSE06's gap of 1.2 eV, has (+2/0) at 0.19 eV; (0/−1) at 0.55 eV; (−1/−2) at 0.82 eV. That puts (+2/0) 0.96 eV, (0/−1) 0.61 eV and (−1/−2) 0.34 eV below HSE06's conduction-band bottom.", "At a charge of +2, its 2 nearest Sb (at first 2.88 Å away) move about 0.45 Å outwards, and its nearest Sc (at first 2.94 Å away) moves about 0.15 Å outwards. At a charge of 0, its 2 nearest Sb (at first 2.88 Å away) move about 0.25 Å inwards, and its nearest Sc (at first 2.94 Å away) moves by under 0.05 Å on average. At a charge of −1, with one unpaired electron and 57% of the atoms' spin on two Sb, its 2 nearest Sb (at first 2.88 Å away) move about 0.4 Å inwards, and its nearest Sc (at first 2.94 Å away) moves about 0.2 Å inwards. At a charge of −2, its 2 nearest Sb (at first 2.88 Å away) move about 0.45 Å inwards, and its nearest Sc (at first 2.94 Å away) moves about 0.4 Å inwards.", "Not every starting structure settled in the search for a distortion that traps a hole at a charge of −2, so a lower state at a charge of −1 may have been missed.", "The study in r²SCAN has these doubts, which the hybrid hasn't tested. With the Fermi level at the conduction-band bottom, Sb on Te's site and a distant vacancy of Sb together cost 1.3 eV less, so there this vacancy may turn into such a pair. A separate search, for the crystal's doping limits, found this defect lower, with a formation energy at the valence-band top of 2.69 eV at a charge of −2, though perhaps on another site. So a stable charge or a level may be missing or wrong here.", "The remaining notes are on the crystal's structure and ground state.", "The ground state's band edges weren't searched for again with spin–orbit coupling, so its gap with that may be too wide."]}, "run_times": {"this_property": ["Our DFT code, r²SCAN DFPT permittivity and Born charges with their ground state (20 atoms, 48 k-points, 180-point k-mesh for the density and further k-points of its own for the field's response): 9.1 min on 16 vCPUs (AMD EPYC).", "Our DFT code, RPA@r²SCAN dielectric matrix at one q-point with its ground state (20 atoms, 2 k-points, 2,707 empty bands, 100 eV screening cutoff): 2.9 min on 16 vCPUs (AMD EPYC).", "Our DFT code, DD-RSH-CAM single point (20 atoms, 24 k-points): 6.6 min on 32 vCPUs (AMD EPYC).", "Our DFT code, DD-RSH-CAM's screened stand-in single point with band energies (20 atoms, 24 k-points, bands at 5 k-points): 9.0 min on 32 vCPUs (AMD EPYC).", "Our DFT code, r²SCAN single point, 2 runs (20 atoms): 11 s (16 k-points) and 35 s (60 k-points) on 4 vCPUs.", "Our DFT code, r²SCAN single point with band energies, 2 runs (20 atoms, 48 k-points): 9 s (bands at 12 k-points) and 27 s (bands at 75 k-points) on 16 vCPUs (AMD EPYC).", "Our DFT code, r²SCAN single point with band energies (20 atoms, 32 k-points, bands at 4 k-points): 28 s on 4 vCPUs (Intel Xeon 6975P-C).", "Our DFT code, HSE06 single point with band energies (20 atoms, 24 k-points, bands at 5 k-points): 6.2 min on 32 vCPUs (AMD EPYC).", "Our DFT code, r²SCAN DFPT Γ-point phonons, permittivity and Born charges with their ground state (20 atoms, 48 k-points, 180-point k-mesh for the density and further k-points of its own for the field's response): 19 s on one H100 GPU.", "Our DFT code, r²SCAN DFPT Γ-point phonons with their ground state (20 atoms, 144 k-points): 6.0 min on 16 vCPUs (AMD EPYC).", "pydefect, finite-size charge corrections, 20 runs: 2 to 3 s each on 4 vCPUs, summing to 45 s.", "Its runs, timed or not, include those on the perfect crystal, and the semilocal search for the defect's structures."]}}